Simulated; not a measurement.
{"formula": "TaNb2VTe8", "space_group": "R3m", "property": "electric field gradients and quadrupole couplings", "method": {"name": "r²SCAN+rVV10", "program": "dft", "known_error": "In our tests on 74 crystals, none a known magnet or with a U, 83 quadrupole couplings lay typically 10% from the measured ones, but small ones can be far off, and in four salts with nearly degenerate d orbitals Fe's Mössbauer splittings were mostly 1.6 to 3 times too large."}, "notes": ["The gradients are for atoms at rest. Vzz is the tensor's principal value of largest size. A coupling is the size of eQVzz/h, for the isotope's tabulated quadrupole moment Q (Stone, IAEA, INDC(NDS)-0833, 2021). A site's number counts its element's sites in the structure's order.", "Spin–orbit coupling is left out, which can move the gradients at and beside Ta and Te. In our tests it moved some heavy elements' by next to nothing, and Bi's in Bi₂Se₃ by over half.", "The gradients are those of the magnetic state, whose order, uneven filling of the orbitals or slight distortion can give a site a gradient or an asymmetry that the structure's symmetry forbids. Where it makes a site's atoms differ, the largest is given. An NQR line leaves out the hyperfine field of that order, which would split it.", "The remaining notes are on the crystal's structure and ground state.", "r²SCAN+rVV10 can give a metal moments that are too large, or that the real one lacks, and can choose the wrong order."], "caution": "The crystal's structure or ground state is in some doubt; see the notes after the results.", "values": {"sites": {"Ta": {"Vzz_1e21_V_per_m2": -19.5, "asymmetry": 0.0, "isotope": "181Ta", "quadrupole_coupling_size_MHz": 1497, "highest_NQR_line_MHz": 321}, "Nb1": {"Vzz_1e21_V_per_m2": -7.52, "asymmetry": 0.0, "Vzz_axis": "along c", "isotope": "93Nb", "quadrupole_coupling_size_MHz": 58.2, "highest_NQR_line_MHz": 9.7}, "Nb2": {"Vzz_1e21_V_per_m2": -7.62, "asymmetry": 0.0, "Vzz_axis": "along c", "isotope": "93Nb", "quadrupole_coupling_size_MHz": 58.9, "highest_NQR_line_MHz": 9.82}, "V": {"Vzz_1e21_V_per_m2": -5.86, "asymmetry": 0.0, "isotope": "51V", "quadrupole_coupling_size_MHz": 7.37, "highest_NQR_line_MHz": 1.58}, "Te1": {"Vzz_1e21_V_per_m2": -11.6, "asymmetry": 0.0}, "Te2": {"Vzz_1e21_V_per_m2": -10.2, "asymmetry": 0.0}, "Te3": {"Vzz_1e21_V_per_m2": -10.8, "asymmetry": 0.0}, "Te4": {"Vzz_1e21_V_per_m2": -10.2, "asymmetry": 0.0}, "Te5": {"Vzz_1e21_V_per_m2": -10.1, "asymmetry": 0.0}, "Te6": {"Vzz_1e21_V_per_m2": -10.9, "asymmetry": 0.0}, "Te7": {"Vzz_1e21_V_per_m2": -11.9, "asymmetry": 0.0}, "Te8": {"Vzz_1e21_V_per_m2": -10.5, "asymmetry": 0.0}}}, "structure": {"cell": {"a": 3.686, "c": 83.108}, "sites": [["Ta", "3a", 0, 0, 0], ["Nb", "3a", 0, 0, 0.249], ["Nb", "3a", 0, 0, 0.7511], ["V", "3a", 0, 0, 0.5002], ["Te", "3a", 0, 0, 0.0624], ["Te", "3a", 0, 0, 0.1064], ["Te", "3a", 0, 0, 0.3115], ["Te", "3a", 0, 0, 0.3552], ["Te", "3a", 0, 0, 0.5605], ["Te", "3a", 0, 0, 0.6045], ["Te", "3a", 0, 0, 0.8131], ["Te", "3a", 0, 0, 0.8541]], "relaxed_in": "r²SCAN+rVV10", "starting_structure": "a calculated one, made by putting other elements into a structure from the Materials Project or the Crystallography Open Database and relaxing it with the learned potential PET-OMat"}, "ground_state": {"method": "r²SCAN+rVV10", "program": "dft", "energy_above_hull_meV_per_atom": 45, "magnetic_order": "ferromagnetic", "kind_of_order_is_decided_in_this_method": false}, "notes_on_the_results": {"notes": ["By Löwdin's projections, Nb1's d orbitals hold 4.29 electrons, and dxy + dx²−y² − (dxz + dyz)/2 − dz² is −0.08, with z along the axis of Vzz; Nb2's d orbitals hold 4.28 electrons, and dxy + dx²−y² − (dxz + dyz)/2 − dz² is −0.08, with z along the axis of Vzz. These counts move charge from anions to cations, so they compare only between sites with like neighbours, and to about 0.03 electron. A positive imbalance makes Vzz more positive, but uneven p orbitals, which aren't counted, often outweigh it.", "At Ta, V, Te1, Te2, Te3, Te4, Te5, Te6, Te7 and Te8, a coarser mesh of k-points may change the gradient by up to a quarter, or by 0.04 × 10²¹ V/m² where it is small.", "The remaining notes are on the crystal's structure and ground state.", "The magnetic order is undecided, since the lowest states are too close to rank with confidence."]}, "run_times": {"this_property": ["r²SCAN+rVV10 single point with electric field gradients, 2 runs (12 atoms, spin-polarised): 1.8 min (361 k-points) and 2.7 min (578 k-points) on 16 vCPUs (AMD EPYC).", "r²SCAN+rVV10 single point (12 atoms, 392 k-points, spin-polarised): 2.2 min on 16 vCPUs (AMD EPYC).", "Together these used 1.8 vCPU-hours."]}}